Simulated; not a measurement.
{"formula": "Na2Cr3Cl8", "space_group": "C2/m", "property": "effective masses", "method": {"name": "r²SCAN+U+rVV10 without spin–orbit coupling or phonons, as the bare bands' conductivity masses, averaged over each edge's carriers at 300 K", "program": "The DFT code and BoltzTraP2 26.3.1"}, "notes": ["A carrier's mass is the harmonic mean over directions.", "The distance to the next band is the least at one k-point, among the states within 0.1 eV of the edge.", "The masses are averaged over magnetic domains.", "The moments are held in their order, which a real crystal may have lost at 300 K. Another order, even of nearly the same energy, can halve or double a heavy mass.", "Values are capped at 50 mₑ. A heavier mass is only rough, and the interpolation's noise can make it far too light.", "These masses can depend strongly on the U, and with the same U two codes differed by a quarter in one of our tests. Real carriers in such a crystal may hop as small polarons, which are left out.", "The remaining notes are on the crystal's structure and ground state.", "In our tests on five chlorides and bromides, the gap in r²SCAN with a U was up to 1.5 eV too narrow.", "r²SCAN+U+rVV10 can choose the wrong magnetic order, or give one to a crystal that really has none."], "caution": "Some of these results are doubtful; see the notes after them.", "structure": {"cell": {"a": 13.322, "b": 7.032, "c": 6.72, "beta": 104.84}, "sites": [["Na", "4i", 0.2644, 0, 0.8429], ["Cr", "2a", 0, 0, 0], ["Cr", "4h", 0, 0.2533, 0.5], ["Cl", "4i", 0.112, 0, 0.4336], ["Cl", "4i", 0.3864, 0, 0.5585], ["Cl", "8j", 0.1081, 0.2379, 0.9095]], "relaxed_in": "r²SCAN+U+rVV10 (U = 1 eV on Cr)", "starting_structure": "a calculated one from the Alexandria database"}, "values": {"electron_mass_mₑ": 19, "electron_masses_by_direction_mₑ": {"along a": 12, "along b": 13, "normal to the ab plane": "over 50"}, "electron_density_of_states_mass_mₑ": 14, "effective_density_of_conduction_states_at_300_K_per_cm3": 1.3e+21, "distance_to_the_next_conduction_band_of_its_spin_eV": 0.04, "hole_mass_mₑ": 33, "hole_masses_by_direction_mₑ": {"along c": 13, "normal to the bc plane": "over 50", "along b": "over 50"}, "hole_density_of_states_mass_mₑ": 17, "effective_density_of_valence_states_at_300_K_per_cm3": 1.7e+21, "distance_to_the_next_valence_band_of_its_spin_eV": 0.0}, "ground_state": {"method": "r²SCAN+U+rVV10", "program": "dft", "energy_above_hull_meV_per_atom": 19, "magnetic_order": "antiferromagnetic"}, "notes_on_the_results": {"notes": ["Electrons: 12.5 mₑ along a, 12.7 along b and 1100 normal to the ab plane, with a harmonic mean of 18.8. Their density-of-states mass, with all bands and valleys, is 14.0 mₑ. At the edge's own wavevector, the next band of its spin lies 0.14 eV higher. Among the states within 0.1 eV of the edge, that vertical distance falls to about 0.04 eV.", "Holes: 12.8 mₑ along c, 120 normal to the bc plane and 210 along b, with a harmonic mean of 32.9. Their density-of-states mass, with all bands and valleys, is 16.5 mₑ. At the edge's own wavevector, the next band of its spin lies 0.09 eV lower. Among the states within 0.1 eV of the edge, that vertical distance falls to zero.", "The gap of these bands, 1.57 eV, is well under HSE06's, 3.28, but HSE06 can overstate the gaps of such compounds, so either may be the nearer.", "The magnetic cell is twice as large as the crystal's primitive cell. That folds the bands, so the next band can be the same one, brought from another wavevector."], "on_the_method": {"known_error": "We have no test on magnets or on bands as narrow as its electrons' and holes', whose masses depend strongly on the functional and the U, and whose real carriers often hop as small polarons."}}, "run_times": {"this_property": ["r²SCAN+U+rVV10 single point with band energies, 5 runs (26 atoms, 108 k-points, spin-polarised): from 61 s (bands at 2 k-points) to 4.2 min (bands at 320 k-points) on 16 vCPUs (Intel Xeon), summing to 13 min.", "BoltzTraP2, band interpolation and Boltzmann transport (26 atoms, 10 bands, 264 irreducible k-points): 5 s on 4 vCPUs (Intel Xeon).", "Together these used 3.6 vCPU-hours."]}}